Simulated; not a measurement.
{"material": "TaRu on Si(111)", "family": "metallic compounds on silicon and germanium", "design": {"semiconductor": "Si", "face": "(111)", "contact": "TaRu"}, "name": "TaRu on Si(111)", "semiconductor": "Si", "semiconductor_face": "(111)", "contact": "TaRu", "contact_structure": "relaxed from COD 1523017", "contact_space_group": "P4/mmm", "spin": "none, so any magnetic order is left out", "terminating_element": null, "segregated_element": null, "method": "Periodic cells of alternating semiconductor and contact, each with two interfaces and its own orientation of the contact, which takes the strain. The learned potential PET-MAD chose each cell's endings and arrangement. Our DFT code then relaxed all but the semiconductor's middle in r²SCAN (PAW, 480 eV). A barrier joins r²SCAN's Fermi level to the bulk's HSE06 band edges through the electrostatic potential in that middle, with spin–orbit coupling in the valence edge. It and the interface energy are means of the cell's two interfaces. The interface energy is against the bulk semiconductor and the strained contact, whose strain energy is the learned potential's, at the chemical potentials given, and against the pure element for any added atoms. A relaxation has settled once its forces are under 0.12 eV/Å and the next step promises under 0.03 eV, or once they are under 0.35 eV/Å and two steps have gained under 0.03 eV.", "check_against_measurements": {"summary": "This method failed its comparison with measurements on such contacts. Against published barriers of 12 compound contacts on Si and Ge, half of them sputtered nitrides and most with one reading, it was 0.30 eV off (root mean square). The difference between two contacts was 0.36 eV off, which is worse than the 0.26 eV of predicting none, and had the right sign in only 7 of 18 pairs that differ by 0.2 eV or more. Three of the nitrides, including the worst miss, had an amorphous layer at the interface, which the calculation lacks, but it fails without them too. SiGe and interface energies are unchecked. So these values are this method's, and aren't known to be a real contact's.", "properties": {}}, "notes": ["every interface is clean and at 0 K; the search lets the outer 3 to 4 Å of each crystal mix, which for a reactive metal can take up most or all of the contact, as that may be only 11 Å thick", "the search is short and can miss the lowest arrangement, and the barriers have no image lowering or band bending", "the k-mesh is shifted to leave out the zone's centre, so states at a band's very edge aren't sampled; a negative barrier means that the Fermi level lies in the band, and its size is rough", "VASP supplied the band edges' small steps from the k-mesh to the true extrema, and the spin–orbit shift"], "caution": "Some of these results are doubtful; see the notes after them.", "electron_barrier_eV": 0.54, "hole_barrier_eV": 0.58, "hse06_band_gap_eV": 1.12, "interface_energy_J_per_m2": -0.13, "values_are": "means over the cells", "cells_without_a_result": 0, "barrier_standard_error_eV": 0.12, "barrier_standard_error_is": "from the difference between a cell's two interfaces", "chemical_potentials_against_the_elements_eV": {"Si": 0.0, "Ta": -0.35, "Ru": -0.35}, "cells": [{"contact_face": "(100)", "contact_strains_percent": [5.7, -6.0], "area_angstrom2": 51.3, "formula": "Ru28Si62Ta20", "electron_barrier_eV": 0.59, "hole_barrier_eV": 0.52, "interface_energy_J_per_m2": -0.46, "rough_electron_barriers_at_the_semiconductors_upper_and_lower_faces_from_the_field_in_its_middle_eV": [0.3, 0.89], "depth_of_the_deepest_atom_whose_bonding_differs_from_the_bulks_angstrom": 4.0, "k_mesh": [4, 4, 1], "largest_force_eV_per_angstrom": 0.061, "relaxation_settled": true, "thickest_mixed_layer_angstrom": 2.5, "contact_atoms": 48, "contact_atoms_over_3.6_angstrom_from_the_semiconductors": 25, "structure_from_the_learned_potential": {"lattice_angstrom": [[0.0, 6.662, 0.0], [-7.693, 0.0, 0.0], [-1.987, -0.673, 37.402]], "species": ["Ru", "Ru", "Ru", "Ru", "Ru", "Ta", "Ta", "Ta", "Ta", "Ta", "Ru", "Ru", "Ru", "Ru", "Si", "Ru", "Si", "Si", "Si", "Si", "Si", "Ru", "Si", "Ru", "Si", "Si", "Si", "Si", "Si", "Si", "Si", "Si", "Si", "Si", "Si", "Si", "Si", "Si", "Si", "Si", "Si", "Si", "Si", "Si", "Si", "Si", "Si", "Si", "Si", "Si", "Si", "Si", "Si", "Si", "Si", "Si", "Si", "Si", "Si", "Si", "Si", "Si", "Si", "Si", "Si", "Si", "Si", "Si", "Si", "Si", "Si", "Si", "Si", "Ru", "Si", "Si", "Si", "Si", "Si", "Si", "Ru", "Ru", "Ru", "Ru", "Ru", "Ta", "Ta", "Ta", "Ta", "Ta", "Ru", "Ru", "Ru", "Ru", "Ru", "Ta", "Ta", "Ta", "Ta", "Ta", "Ru", "Ru", "Ru", "Ru", "Ru", "Ta", "Ta", "Ta", "Ta", "Ta"], "cartesian_positions_angstrom": [[-4.748, 1.497, -16.192], [-1.991, 2.893, -16.302], [-3.44, 5.433, -16.116], [-7.493, 0.22, -16.098], [-6.101, 4.239, -15.974], [-2.14, 0.726, -14.989], [-0.842, 4.799, -14.852], [-7.012, 2.203, -14.538], [-4.092, 3.277, -14.348], [-5.293, 6.341, -14.208], [-1.603, 2.787, -13.338], [-2.893, 5.446, -13.191], [-6.727, 4.306, -12.95], [-0.252, 0.178, -12.961], [-3.351, 1.187, -12.824], [-5.554, 1.862, -12.342], [-4.573, 4.379, -11.894], [-1.075, 4.668, -11.843], [-0.015, 2.219, -11.613], [-6.071, 6.31, -11.455], [-2.224, 2.337, -10.801], [-3.807, 0.389, -10.698], [-1.335, -0.007, -10.489], [-2.831, 4.506, -10.229], [-4.707, 2.586, -10.193], [-0.112, 6.65, -8.359], [-3.875, 6.679, -8.33], [-1.912, 3.332, -8.275], [-5.716, 3.255, -8.176], [0.015, 4.437, -7.515], [-3.822, 4.454, -7.469], [-5.836, 1.036, -7.458], [-1.978, 1.108, -7.435], [-5.77, 1.11, -5.104], [0.0, 4.442, -5.104], [-1.923, 1.11, -5.104], [-3.846, 4.442, -5.104], [-3.846, 2.221, -4.318], [-5.77, 5.552, -4.318], [0.0, 2.221, -4.318], [-1.923, 5.552, -4.318], [-3.846, 2.221, -1.963], [-5.77, 5.552, -1.963], [0.0, 2.221, -1.963], [-1.923, 5.552, -1.963], [-1.923, 3.331, -1.178], [-3.846, 6.662, -1.178], [-5.77, 3.331, -1.178], [0.0, 6.662, -1.178], [-1.923, 3.331, 1.178], [-3.846, 6.662, 1.178], [-5.77, 3.331, 1.178], [0.0, 6.662, 1.178], [0.0, 4.442, 1.963], [-1.923, 1.11, 1.963], [-3.846, 4.442, 1.963], [-5.77, 1.11, 1.963], [0.0, 4.442, 4.318], [-1.923, 1.11, 4.318], [-3.846, 4.442, 4.318], [-5.77, 1.11, 4.318], [-5.77, 5.552, 5.104], [0.0, 2.221, 5.104], [-1.923, 5.552, 5.104], [-3.846, 2.221, 5.104], [-7.638, 2.169, 7.391], [-3.734, 2.191, 7.448], [-5.756, 5.521, 7.482], [-1.927, 5.534, 7.481], [-5.677, 3.251, 8.196], [-7.69, 6.613, 8.26], [-3.857, 6.66, 8.248], [-1.985, 3.407, 8.554], [-7.7, 2.27, 9.717], [-5.316, 2.714, 10.491], [-4.196, 0.059, 10.582], [-0.281, 6.53, 10.632], [-2.914, 4.18, 10.709], [-7.029, 4.361, 10.852], [-1.911, 1.628, 10.826], [-6.138, 0.784, 11.819], [-4.902, 4.782, 11.967], [-2.31, 6.181, 12.074], [-3.677, 2.194, 12.144], [-1.08, 3.535, 12.184], [-7.504, 5.628, 13.23], [-6.175, 2.876, 13.263], [-4.438, 0.123, 13.612], [-1.373, 1.502, 13.587], [-2.974, 4.146, 13.855], [-5.467, 4.809, 14.987], [-6.795, 0.884, 14.978], [-0.484, 3.625, 15.067], [-1.989, 6.246, 15.139], [-3.991, 2.139, 15.126], [-1.556, 1.78, 16.636], [-2.969, 4.229, 16.759], [-6.079, 2.804, 16.558], [-4.416, -0.009, 16.646], [-7.565, 5.632, 16.558], [-6.833, 0.88, 18.135], [-0.474, 3.625, 18.178], [-3.996, 2.145, 18.127], [-1.92, 6.355, 18.208], [-5.507, 4.779, 18.151], [-1.533, 1.773, 19.79], [-2.935, 4.249, 19.639], [-6.079, 2.79, 19.753], [-4.369, -0.0, 19.587], [-7.519, 5.568, 19.78]]}, "structure_relaxed_in_r2scan": {"lattice_angstrom": [[0.0, 6.662, 0.0], [-7.693, 0.0, 0.0], [-2.107, -0.633, 37.426]], "species": ["Ru", "Ru", "Ru", "Ru", "Ru", "Ta", "Ta", "Ta", "Ta", "Ta", "Ru", "Ru", "Ru", "Ru", "Si", "Ru", "Si", "Si", "Si", "Si", "Si", "Ru", "Si", "Ru", "Si", "Si", "Si", "Si", "Si", "Si", "Si", "Si", "Si", "Si", "Si", "Si", "Si", "Si", "Si", "Si", "Si", "Si", "Si", "Si", "Si", "Si", "Si", "Si", "Si", "Si", "Si", "Si", "Si", "Si", "Si", "Si", "Si", "Si", "Si", "Si", "Si", "Si", "Si", "Si", "Si", "Si", "Si", "Si", "Si", "Si", "Si", "Si", "Si", "Ru", "Si", "Si", "Si", "Si", "Si", "Si", "Ru", "Ru", "Ru", "Ru", "Ru", "Ta", "Ta", "Ta", "Ta", "Ta", "Ru", "Ru", "Ru", "Ru", "Ru", "Ta", "Ta", "Ta", "Ta", "Ta", "Ru", "Ru", "Ru", "Ru", "Ru", "Ta", "Ta", "Ta", "Ta", "Ta"], "cartesian_positions_angstrom": [[-4.668, 1.436, -16.145], [-1.866, 2.832, -16.275], [-3.353, 5.371, -16.147], [-7.471, 0.214, -16.151], [-6.05, 4.201, -16.036], [-2.128, 0.691, -14.965], [-0.777, 4.801, -14.834], [-6.993, 2.184, -14.583], [-4.066, 3.254, -14.362], [-5.24, 6.324, -14.241], [-1.577, 2.746, -13.312], [-2.854, 5.415, -13.209], [-6.717, 4.29, -12.909], [-0.232, 0.171, -12.938], [-3.266, 1.164, -12.747], [-5.486, 1.864, -12.404], [-4.53, 4.315, -11.893], [-1.054, 4.674, -11.816], [0.066, 2.227, -11.606], [-6.043, 6.269, -11.508], [-2.152, 2.312, -10.781], [-3.864, 0.33, -10.676], [-1.297, -0.004, -10.461], [-2.79, 4.479, -10.222], [-4.696, 2.548, -10.2], [-0.113, 6.646, -8.331], [-3.895, 6.678, -8.302], [-1.904, 3.328, -8.257], [-5.72, 3.252, -8.191], [0.02, 4.428, -7.512], [-3.83, 4.45, -7.473], [-5.849, 1.045, -7.449], [-1.994, 1.1, -7.437], [-5.77, 1.11, -5.104], [0.0, 4.442, -5.104], [-1.923, 1.11, -5.104], [-3.846, 4.442, -5.104], [-3.846, 2.221, -4.318], [-5.77, 5.552, -4.318], [0.0, 2.221, -4.318], [-1.923, 5.552, -4.318], [-3.846, 2.221, -1.963], [-5.77, 5.552, -1.963], [0.0, 2.221, -1.963], [-1.923, 5.552, -1.963], [-1.923, 3.331, -1.178], [-3.846, 6.662, -1.178], [-5.77, 3.331, -1.178], [0.0, 6.662, -1.178], [-1.923, 3.331, 1.178], [-3.846, 6.662, 1.178], [-5.77, 3.331, 1.178], [0.0, 6.662, 1.178], [0.0, 4.442, 1.963], [-1.923, 1.11, 1.963], [-3.846, 4.442, 1.963], [-5.77, 1.11, 1.963], [0.0, 4.442, 4.318], [-1.923, 1.11, 4.318], [-3.846, 4.442, 4.318], [-5.77, 1.11, 4.318], [-5.77, 5.552, 5.104], [0.0, 2.221, 5.104], [-1.923, 5.552, 5.104], [-3.846, 2.221, 5.104], [-7.546, 2.12, 7.385], [-3.69, 2.194, 7.455], [-5.722, 5.502, 7.484], [-1.916, 5.524, 7.485], [-5.638, 3.239, 8.215], [-7.658, 6.606, 8.222], [-3.843, 6.668, 8.282], [-1.966, 3.423, 8.602], [-7.684, 2.258, 9.706], [-5.317, 2.704, 10.533], [-4.197, 0.068, 10.627], [-0.238, 6.467, 10.62], [-2.916, 4.133, 10.724], [-7.032, 4.34, 10.835], [-1.862, 1.531, 10.861], [-6.161, 0.796, 11.855], [-4.898, 4.781, 11.973], [-2.293, 6.135, 12.054], [-3.658, 2.155, 12.12], [-1.068, 3.444, 12.17], [-7.483, 5.562, 13.3], [-6.133, 2.858, 13.314], [-4.414, 0.112, 13.683], [-1.331, 1.464, 13.629], [-2.956, 4.127, 13.829], [-5.409, 4.773, 15.061], [-6.775, 0.823, 15.0], [-0.472, 3.574, 15.085], [-1.999, 6.216, 15.164], [-3.959, 2.129, 15.148], [-1.558, 1.716, 16.653], [-2.95, 4.193, 16.753], [-6.064, 2.769, 16.59], [-4.376, -0.013, 16.708], [-7.559, 5.585, 16.583], [-6.808, 0.844, 18.15], [-0.502, 3.598, 18.181], [-3.97, 2.126, 18.162], [-1.928, 6.305, 18.197], [-5.471, 4.737, 18.171], [-1.557, 1.727, 19.743], [-2.965, 4.227, 19.647], [-6.082, 2.756, 19.764], [-4.364, -0.012, 19.629], [-7.533, 5.556, 19.774]]}}, {"contact_face": "(100)", "contact_strains_percent": [-1.6, -5.3], "area_angstrom2": 38.4, "formula": "Ru21Si44Ta16", "electron_barrier_eV": 0.63, "hole_barrier_eV": 0.49, "interface_energy_J_per_m2": -0.23, "rough_electron_barriers_at_the_semiconductors_upper_and_lower_faces_from_the_field_in_its_middle_eV": [0.45, 0.8], "depth_of_the_deepest_atom_whose_bonding_differs_from_the_bulks_angstrom": 3.9, "k_mesh": [6, 6, 1], "largest_force_eV_per_angstrom": 0.074, "relaxation_settled": true, "thickest_mixed_layer_angstrom": 1.8, "contact_atoms": 37, "contact_atoms_over_3.6_angstrom_from_the_semiconductors": 20, "structure_from_the_learned_potential": {"lattice_angstrom": [[0.0, 6.662, 0.0], [-5.77, -3.331, 0.0], [2.4, 2.959, 36.306]], "species": ["Ru", "Ru", "Ru", "Ru", "Ta", "Ta", "Ta", "Ta", "Ru", "Ru", "Ru", "Ru", "Si", "Si", "Si", "Si", "Si", "Si", "Si", "Si", "Si", "Si", "Si", "Si", "Si", "Si", "Si", "Si", "Si", "Si", "Si", "Si", "Si", "Si", "Si", "Si", "Si", "Si", "Si", "Si", "Si", "Si", "Si", "Si", "Si", "Si", "Si", "Si", "Si", "Si", "Si", "Si", "Ru", "Si", "Si", "Si", "Si", "Ru", "Ru", "Ru", "Ru", "Ta", "Ta", "Ta", "Ta", "Ru", "Ru", "Ru", "Ru", "Ta", "Ta", "Ta", "Ta", "Ru", "Ru", "Ru", "Ru", "Ta", "Ta", "Ta", "Ta"], "cartesian_positions_angstrom": [[-3.244, 1.955, -15.04], [-4.334, -2.044, -15.043], [-0.039, 3.805, -15.038], [-1.797, -0.582, -15.054], [-0.944, 1.663, -13.558], [-2.288, 4.004, -13.379], [-5.356, 2.649, -13.5], [-3.805, -0.006, -13.43], [-4.375, -1.982, -11.852], [-0.051, 3.897, -11.863], [-1.854, -0.53, -11.795], [-3.321, 2.008, -11.825], [-0.959, 1.692, -10.99], [-2.237, 3.922, -10.598], [-5.41, 2.761, -10.623], [-3.854, 0.007, -10.499], [-5.701, 3.302, -8.303], [-1.915, 3.407, -8.293], [-3.829, 0.018, -8.178], [-1.87, 1.141, -7.529], [0.008, 4.452, -7.43], [-3.838, 4.452, -7.443], [-1.923, 1.11, -5.104], [-3.846, -2.221, -5.104], [0.0, 4.442, -5.104], [0.0, 2.221, -4.318], [-1.923, -1.11, -4.318], [-3.846, 2.221, -4.318], [0.0, 2.221, -1.963], [-1.923, -1.11, -1.963], [-3.846, 2.221, -1.963], [-3.846, 0.0, -1.178], [0.0, 6.662, -1.178], [-1.923, 3.331, -1.178], [-3.846, 0.0, 1.178], [0.0, 6.662, 1.178], [-1.923, 3.331, 1.178], [-1.923, 1.11, 1.963], [-3.846, -2.221, 1.963], [0.0, 4.442, 1.963], [-1.923, 1.11, 4.318], [-3.846, -2.221, 4.318], [0.0, 4.442, 4.318], [0.0, 2.221, 5.104], [-1.923, -1.11, 5.104], [-3.846, 2.221, 5.104], [-5.743, -1.129, 7.44], [-3.86, 2.261, 7.437], [-2.078, 5.477, 7.491], [-0.138, -0.069, 8.141], [-3.934, 0.104, 8.396], [-1.885, 3.229, 8.361], [-3.847, 4.46, 9.1], [-5.702, 3.41, 10.452], [-1.34, 2.85, 10.631], [-4.024, 0.834, 10.65], [-2.622, 5.193, 10.944], [-3.599, 2.98, 11.766], [-5.018, -1.203, 11.743], [-0.351, 4.819, 11.834], [-1.814, 0.69, 11.808], [-5.59, 3.523, 13.382], [-1.364, 2.834, 13.381], [-4.055, 0.839, 13.432], [-2.705, 5.158, 13.561], [-1.859, 0.738, 14.986], [-0.372, 4.864, 14.985], [-5.063, -1.115, 14.983], [-3.609, 2.998, 14.986], [-5.629, 3.572, 16.565], [-2.74, 5.234, 16.523], [-1.411, 2.933, 16.498], [-4.072, 0.876, 16.629], [-3.635, 3.07, 18.125], [-0.419, 4.927, 18.13], [-5.104, -1.083, 18.132], [-1.861, 0.791, 18.137], [-5.612, 3.549, 19.834], [-2.844, 5.417, 19.514], [-1.409, 2.933, 19.599], [-4.175, 1.065, 19.859]]}, "structure_relaxed_in_r2scan": {"lattice_angstrom": [[0.0, 6.662, 0.0], [-5.77, -3.331, 0.0], [2.551, 2.672, 36.501]], "species": ["Ru", "Ru", "Ru", "Ru", "Ta", "Ta", "Ta", "Ta", "Ru", "Ru", "Ru", "Ru", "Si", "Si", "Si", "Si", "Si", "Si", "Si", "Si", "Si", "Si", "Si", "Si", "Si", "Si", "Si", "Si", "Si", "Si", "Si", "Si", "Si", "Si", "Si", "Si", "Si", "Si", "Si", "Si", "Si", "Si", "Si", "Si", "Si", "Si", "Si", "Si", "Si", "Si", "Si", "Si", "Ru", "Si", "Si", "Si", "Si", "Ru", "Ru", "Ru", "Ru", "Ta", "Ta", "Ta", "Ta", "Ru", "Ru", "Ru", "Ru", "Ta", "Ta", "Ta", "Ta", "Ru", "Ru", "Ru", "Ru", "Ta", "Ta", "Ta", "Ta"], "cartesian_positions_angstrom": [[-3.241, 2.021, -15.084], [-4.36, -1.991, -15.119], [-0.093, 3.821, -15.093], [-1.811, -0.513, -15.131], [-0.926, 1.648, -13.64], [-2.286, 4.015, -13.467], [-5.369, 2.647, -13.516], [-3.82, 0.017, -13.471], [-4.394, -1.999, -11.859], [-0.054, 3.868, -11.836], [-1.848, -0.524, -11.81], [-3.259, 2.008, -11.819], [-0.931, 1.67, -11.043], [-2.288, 4.015, -10.586], [-5.354, 2.663, -10.599], [-3.849, -0.002, -10.495], [-5.714, 3.268, -8.313], [-1.953, 3.414, -8.298], [-3.861, -0.003, -8.18], [-1.894, 1.122, -7.546], [-0.016, 4.441, -7.426], [-3.86, 4.43, -7.427], [-1.923, 1.11, -5.104], [-3.846, -2.221, -5.104], [0.0, 4.442, -5.104], [0.0, 2.221, -4.318], [-1.923, -1.11, -4.318], [-3.846, 2.221, -4.318], [0.0, 2.221, -1.963], [-1.923, -1.11, -1.963], [-3.846, 2.221, -1.963], [-3.846, 0.0, -1.178], [0.0, 6.662, -1.178], [-1.923, 3.331, -1.178], [-3.846, 0.0, 1.178], [0.0, 6.662, 1.178], [-1.923, 3.331, 1.178], [-1.923, 1.11, 1.963], [-3.846, -2.221, 1.963], [0.0, 4.442, 1.963], [-1.923, 1.11, 4.318], [-3.846, -2.221, 4.318], [0.0, 4.442, 4.318], [0.0, 2.221, 5.104], [-1.923, -1.11, 5.104], [-3.846, 2.221, 5.104], [-5.739, -1.144, 7.439], [-3.84, 2.243, 7.437], [-2.065, 5.464, 7.499], [-0.124, -0.088, 8.11], [-3.924, 0.121, 8.423], [-1.855, 3.201, 8.409], [-3.861, 4.447, 9.07], [-5.695, 3.371, 10.437], [-1.285, 2.731, 10.645], [-4.029, 0.849, 10.652], [-2.592, 5.145, 10.899], [-3.581, 2.972, 11.726], [-4.979, -1.269, 11.74], [-0.347, 4.772, 11.816], [-1.801, 0.629, 11.841], [-5.53, 3.458, 13.436], [-1.335, 2.789, 13.448], [-4.006, 0.787, 13.502], [-2.688, 5.133, 13.553], [-1.792, 0.646, 15.064], [-0.38, 4.771, 15.017], [-5.023, -1.213, 15.068], [-3.532, 2.968, 15.035], [-5.541, 3.404, 16.67], [-2.737, 5.206, 16.557], [-1.34, 2.795, 16.572], [-4.02, 0.817, 16.681], [-3.419, 3.065, 18.219], [-0.535, 4.73, 18.222], [-5.025, -1.196, 18.222], [-1.818, 0.655, 18.223], [-5.5, 3.337, 19.876], [-2.82, 5.31, 19.761], [-1.301, 2.722, 19.782], [-4.099, 0.931, 19.877]]}}, {"contact_face": "(100)", "contact_strains_percent": [5.2, -1.6], "area_angstrom2": 64.1, "formula": "Ru32Si75Ta24", "electron_barrier_eV": 0.45, "hole_barrier_eV": 0.67, "interface_energy_J_per_m2": 0.16, "rough_electron_barriers_at_the_semiconductors_upper_and_lower_faces_from_the_field_in_its_middle_eV": [0.4, 0.51], "depth_of_the_deepest_atom_whose_bonding_differs_from_the_bulks_angstrom": 4.0, "k_mesh": [4, 4, 1], "largest_force_eV_per_angstrom": 0.115, "relaxation_settled": true, "thickest_mixed_layer_angstrom": 1.6, "contact_atoms": 56, "contact_atoms_over_3.6_angstrom_from_the_semiconductors": 30, "structure_from_the_learned_potential": {"lattice_angstrom": [[0.0, 6.662, 0.0], [-9.616, -3.331, 0.0], [4.784, 0.397, 36.131]], "species": ["Ru", "Ru", "Ru", "Ru", "Ru", "Ru", "Ta", "Ta", "Ta", "Ta", "Ta", "Ta", "Ru", "Ru", "Ru", "Ru", "Ru", "Ru", "Si", "Si", "Si", "Si", "Si", "Si", "Si", "Ru", "Si", "Si", "Si", "Si", "Si", "Si", "Si", "Si", "Si", "Si", "Si", "Si", "Si", "Si", "Si", "Si", "Si", "Si", "Si", "Si", "Si", "Si", "Si", "Si", "Si", "Si", "Si", "Si", "Si", "Si", "Si", "Si", "Si", "Si", "Si", "Si", "Si", "Si", "Si", "Si", "Si", "Si", "Si", "Si", "Si", "Si", "Si", "Si", "Si", "Si", "Si", "Si", "Si", "Si", "Si", "Si", "Si", "Si", "Si", "Si", "Ru", "Si", "Si", "Si", "Si", "Si", "Si", "Si", "Si", "Ru", "Ru", "Ru", "Ru", "Ru", "Ru", "Ta", "Ta", "Ta", "Ta", "Ta", "Ta", "Ru", "Ru", "Ru", "Ru", "Ru", "Ru", "Ta", "Ta", "Ta", "Ta", "Ta", "Ta", "Ru", "Ru", "Ru", "Ru", "Ru", "Ru", "Ta", "Ta", "Ta", "Ta", "Ta", "Ta"], "cartesian_positions_angstrom": [[-2.524, 1.235, -15.3], [-9.172, -1.823, -14.989], [-2.842, 4.918, -15.153], [-5.958, -1.62, -14.982], [-9.359, 1.224, -15.044], [-6.274, 1.302, -14.893], [-1.64, 3.04, -13.648], [-4.71, 3.241, -13.58], [-1.041, -0.305, -13.561], [-4.143, 0.206, -13.503], [-7.755, -0.394, -13.309], [-7.652, 3.129, -13.198], [-2.824, 4.917, -12.256], [-5.655, -1.55, -12.083], [-6.184, 1.263, -12.016], [-9.406, 1.172, -12.059], [-0.333, 1.697, -12.004], [-3.395, 2.146, -11.588], [-2.079, 0.246, -11.229], [-7.755, -2.008, -11.039], [-5.579, 3.122, -10.765], [-1.572, 3.509, -10.702], [-9.379, 3.017, -10.571], [-4.462, 0.028, -10.686], [-7.759, 0.314, -10.508], [-3.875, 4.46, -9.749], [-5.751, 3.353, -8.326], [-1.901, 3.343, -8.326], [-3.88, -0.004, -8.302], [-9.587, 3.298, -8.235], [-7.702, 0.038, -8.179], [-1.926, 1.105, -7.525], [-7.67, -2.212, -7.475], [-5.759, 1.143, -7.462], [-0.023, 4.445, -7.425], [-3.833, 4.453, -7.403], [-7.693, -2.221, -5.104], [-3.846, 4.442, -5.104], [-5.77, 1.11, -5.104], [0.0, 4.442, -5.104], [-1.923, 1.11, -5.104], [-5.77, -1.11, -4.318], [-1.923, 5.552, -4.318], [-3.846, 2.221, -4.318], [-7.693, 2.221, -4.318], [0.0, 2.221, -4.318], [-5.77, -1.11, -1.963], [-1.923, 5.552, -1.963], [-3.846, 2.221, -1.963], [-7.693, 2.221, -1.963], [0.0, 2.221, -1.963], [-3.846, 0.0, -1.178], [0.0, 6.662, -1.178], [-1.923, 3.331, -1.178], [-5.77, 3.331, -1.178], [-7.693, 0.0, -1.178], [-3.846, 0.0, 1.178], [0.0, 6.662, 1.178], [-1.923, 3.331, 1.178], [-5.77, 3.331, 1.178], [-7.693, 0.0, 1.178], [-1.923, 1.11, 1.963], [-7.693, -2.221, 1.963], [0.0, 4.442, 1.963], [-3.846, 4.442, 1.963], [-5.77, 1.11, 1.963], [-1.923, 1.11, 4.318], [-7.693, -2.221, 4.318], [0.0, 4.442, 4.318], [-3.846, 4.442, 4.318], [-5.77, 1.11, 4.318], [0.0, 2.221, 5.104], [-5.77, -1.11, 5.104], [-7.693, 2.221, 5.104], [-1.923, 5.552, 5.104], [-3.846, 2.221, 5.104], [-5.736, -1.155, 7.422], [-9.554, -1.078, 7.428], [-3.863, 2.246, 7.484], [-7.639, 2.289, 7.466], [-1.91, 5.529, 7.49], [-7.6, 0.05, 8.156], [-3.865, 0.01, 8.204], [-9.591, 3.296, 8.257], [-1.953, 3.316, 8.321], [-5.755, 3.338, 8.439], [-0.394, 1.974, 9.798], [-7.152, 0.071, 10.457], [-4.39, 0.032, 10.505], [-5.822, -2.04, 10.703], [-5.76, 2.066, 10.741], [-9.197, 3.231, 10.669], [-2.185, 3.469, 10.789], [-2.061, 0.495, 10.788], [-9.378, 0.223, 11.405], [-7.842, -1.771, 11.931], [-3.875, 4.852, 12.031], [-7.767, 1.912, 12.04], [-3.748, 1.93, 12.005], [-1.057, 5.4, 12.184], [-0.946, 1.721, 12.502], [-5.842, 0.048, 13.083], [-5.775, 3.398, 13.148], [-2.796, 0.104, 13.558], [-2.419, 3.468, 13.671], [-9.09, 3.448, 13.758], [-8.851, 0.032, 13.952], [-7.161, -1.741, 14.843], [-7.407, 1.939, 15.012], [-4.168, 5.002, 15.013], [-4.316, 1.86, 14.932], [-1.023, 5.12, 15.203], [-1.258, 1.77, 15.341], [-9.125, 3.63, 16.634], [-9.027, 0.064, 16.817], [-2.779, 0.109, 16.566], [-2.632, 3.482, 16.786], [-5.999, 0.117, 16.25], [-5.775, 3.409, 16.447], [-7.265, -1.675, 17.87], [-7.543, 2.011, 18.018], [-1.414, 1.723, 18.263], [-1.136, 5.305, 18.162], [-4.441, 1.663, 18.003], [-4.288, 5.197, 18.078], [-9.211, 3.682, 19.581], [-9.227, 0.138, 19.625], [-2.872, 0.139, 19.689], [-2.676, 3.521, 19.87], [-6.188, 0.158, 19.415], [-5.783, 3.414, 19.524]]}, "structure_relaxed_in_r2scan": {"lattice_angstrom": [[0.0, 6.662, 0.0], [-9.616, -3.331, 0.0], [5.009, 0.417, 36.103]], "species": ["Ru", "Ru", "Ru", "Ru", "Ru", "Ru", "Ta", "Ta", "Ta", "Ta", "Ta", "Ta", "Ru", "Ru", "Ru", "Ru", "Ru", "Ru", "Si", "Si", "Si", "Si", "Si", "Si", "Si", "Ru", "Si", "Si", "Si", "Si", "Si", "Si", "Si", "Si", "Si", "Si", "Si", "Si", "Si", "Si", "Si", "Si", "Si", "Si", "Si", "Si", "Si", "Si", "Si", "Si", "Si", "Si", "Si", "Si", "Si", "Si", "Si", "Si", "Si", "Si", "Si", "Si", "Si", "Si", "Si", "Si", "Si", "Si", "Si", "Si", "Si", "Si", "Si", "Si", "Si", "Si", "Si", "Si", "Si", "Si", "Si", "Si", "Si", "Si", "Si", "Si", "Ru", "Si", "Si", "Si", "Si", "Si", "Si", "Si", "Si", "Ru", "Ru", "Ru", "Ru", "Ru", "Ru", "Ta", "Ta", "Ta", "Ta", "Ta", "Ta", "Ru", "Ru", "Ru", "Ru", "Ru", "Ru", "Ta", "Ta", "Ta", "Ta", "Ta", "Ta", "Ru", "Ru", "Ru", "Ru", "Ru", "Ru", "Ta", "Ta", "Ta", "Ta", "Ta", "Ta"], "cartesian_positions_angstrom": [[-2.495, 1.323, -15.272], [-9.14, -1.884, -14.995], [-2.844, 4.96, -15.113], [-5.956, -1.619, -14.996], [-9.279, 1.378, -14.972], [-6.263, 1.365, -14.893], [-1.578, 3.139, -13.595], [-4.63, 3.319, -13.565], [-1.1, -0.139, -13.482], [-4.188, 0.206, -13.581], [-7.738, -0.389, -13.329], [-7.627, 3.103, -13.099], [-2.778, 5.049, -12.18], [-5.646, -1.541, -12.065], [-6.083, 1.232, -12.011], [-9.399, 1.22, -12.032], [-0.26, 1.772, -11.919], [-3.321, 2.289, -11.64], [-2.05, 0.415, -11.121], [-7.689, -2.022, -10.972], [-5.542, 3.098, -10.76], [-1.551, 3.607, -10.636], [-9.349, 3.047, -10.562], [-4.369, 0.018, -10.685], [-7.755, 0.312, -10.553], [-3.889, 4.422, -9.736], [-5.784, 3.349, -8.348], [-1.904, 3.37, -8.324], [-3.907, 0.019, -8.294], [-9.604, 3.325, -8.236], [-7.723, 0.047, -8.212], [-1.95, 1.127, -7.521], [-7.681, -2.201, -7.48], [-5.785, 1.147, -7.465], [-0.034, 4.468, -7.42], [-3.882, 4.48, -7.407], [-7.693, -2.221, -5.104], [-3.846, 4.442, -5.104], [-5.77, 1.11, -5.104], [0.0, 4.442, -5.104], [-1.923, 1.11, -5.104], [-5.77, -1.11, -4.318], [-1.923, 5.552, -4.318], [-3.846, 2.221, -4.318], [-7.693, 2.221, -4.318], [0.0, 2.221, -4.318], [-5.77, -1.11, -1.963], [-1.923, 5.552, -1.963], [-3.846, 2.221, -1.963], [-7.693, 2.221, -1.963], [0.0, 2.221, -1.963], [-3.846, 0.0, -1.178], [0.0, 6.662, -1.178], [-1.923, 3.331, -1.178], [-5.77, 3.331, -1.178], [-7.693, 0.0, -1.178], [-3.846, 0.0, 1.178], [0.0, 6.662, 1.178], [-1.923, 3.331, 1.178], [-5.77, 3.331, 1.178], [-7.693, 0.0, 1.178], [-1.923, 1.11, 1.963], [-7.693, -2.221, 1.963], [0.0, 4.442, 1.963], [-3.846, 4.442, 1.963], [-5.77, 1.11, 1.963], [-1.923, 1.11, 4.318], [-7.693, -2.221, 4.318], [0.0, 4.442, 4.318], [-3.846, 4.442, 4.318], [-5.77, 1.11, 4.318], [0.0, 2.221, 5.104], [-5.77, -1.11, 5.104], [-7.693, 2.221, 5.104], [-1.923, 5.552, 5.104], [-3.846, 2.221, 5.104], [-5.814, -1.189, 7.433], [-9.693, -1.211, 7.368], [-3.871, 2.232, 7.497], [-7.675, 2.188, 7.476], [-1.945, 5.513, 7.504], [-7.697, -0.051, 8.26], [-3.921, -0.005, 8.211], [-9.597, 3.248, 8.249], [-1.976, 3.316, 8.392], [-5.793, 3.292, 8.436], [-0.007, 2.122, 9.661], [-7.028, 0.158, 10.507], [-4.359, 0.136, 10.527], [-5.769, -1.952, 10.738], [-5.717, 2.183, 10.745], [-9.13, 3.339, 10.645], [-2.21, 3.608, 10.751], [-1.989, 0.591, 10.661], [-9.359, 0.398, 11.28], [-7.801, -1.655, 11.941], [-3.84, 4.962, 12.053], [-7.731, 2.024, 12.04], [-3.699, 2.049, 11.972], [-0.998, 5.531, 12.156], [-0.88, 1.818, 12.329], [-5.748, 0.166, 12.946], [-5.728, 3.513, 13.201], [-2.691, 0.235, 13.505], [-2.353, 3.575, 13.616], [-9.002, 3.626, 13.815], [-8.906, 0.195, 13.828], [-7.068, -1.464, 14.864], [-7.282, 1.885, 15.011], [-4.095, 5.142, 14.986], [-4.204, 1.934, 14.925], [-0.936, 5.215, 15.185], [-1.186, 1.823, 15.226], [-8.96, 3.716, 16.653], [-8.942, 0.092, 16.674], [-2.594, 0.17, 16.582], [-2.545, 3.558, 16.656], [-5.735, 0.24, 16.347], [-5.738, 3.512, 16.411], [-7.054, -1.451, 17.895], [-7.352, 1.917, 18.012], [-1.234, 1.892, 18.181], [-0.963, 5.228, 18.135], [-4.212, 1.881, 18.013], [-4.095, 5.18, 18.071], [-8.995, 3.741, 19.481], [-8.911, 0.167, 19.561], [-2.627, 0.198, 19.65], [-2.439, 3.608, 19.848], [-5.814, 0.264, 19.522], [-5.672, 3.466, 19.518]]}}, {"contact_face": "(111)", "contact_strains_percent": [3.1, -4.2], "area_angstrom2": 51.3, "formula": "Ru24Si61Ta18", "electron_barrier_eV": 0.5, "hole_barrier_eV": 0.62, "interface_energy_J_per_m2": 0.0, "rough_electron_barriers_at_the_semiconductors_upper_and_lower_faces_from_the_field_in_its_middle_eV": [0.16, 0.84], "depth_of_the_deepest_atom_whose_bonding_differs_from_the_bulks_angstrom": 4.0, "k_mesh": [4, 4, 1], "largest_force_eV_per_angstrom": 0.145, "relaxation_settled": true, "thickest_mixed_layer_angstrom": 1.5, "contact_atoms": 42, "contact_atoms_over_3.6_angstrom_from_the_semiconductors": 21, "structure_from_the_learned_potential": {"lattice_angstrom": [[7.693, 0.0, 0.0], [-3.846, 6.662, 0.0], [-0.629, -1.843, 35.598]], "species": ["Ta", "Ta", "Ta", "Ru", "Ru", "Ru", "Ta", "Ta", "Ta", "Ru", "Ru", "Ru", "Si", "Si", "Si", "Si", "Ru", "Si", "Si", "Si", "Si", "Si", "Si", "Si", "Si", "Si", "Si", "Si", "Si", "Si", "Si", "Si", "Si", "Si", "Si", "Si", "Si", "Si", "Si", "Si", "Si", "Si", "Si", "Si", "Si", "Si", "Si", "Si", "Si", "Si", "Si", "Si", "Si", "Si", "Si", "Si", "Si", "Si", "Si", "Si", "Si", "Si", "Si", "Si", "Si", "Si", "Si", "Si", "Ru", "Ru", "Si", "Si", "Si", "Si", "Si", "Si", "Ru", "Ru", "Ru", "Ta", "Ta", "Ta", "Ru", "Ru", "Ru", "Ta", "Ta", "Ta", "Ru", "Ru", "Ru", "Ta", "Ta", "Ta", "Ru", "Ru", "Ru", "Ta", "Ta", "Ta", "Ru", "Ru", "Ru"], "cartesian_positions_angstrom": [[-0.281, 6.257, -15.434], [3.553, 4.017, -15.331], [-0.301, 1.851, -15.315], [2.321, 1.82, -14.39], [-1.62, 4.038, -14.364], [2.225, 6.312, -14.334], [1.019, 4.018, -13.47], [4.844, 1.85, -13.286], [-2.926, 6.252, -13.071], [-0.288, 6.318, -12.735], [-0.281, 1.92, -12.656], [3.477, 3.997, -12.582], [-1.119, 4.222, -11.959], [2.081, 1.706, -11.957], [2.076, 5.936, -11.909], [4.668, 5.109, -10.679], [5.345, 2.794, -10.67], [4.206, 0.658, -10.564], [6.833, 0.891, -10.454], [3.008, 3.023, -10.317], [-0.026, 0.067, -8.333], [5.749, 3.259, -8.336], [0.01, 6.653, -8.299], [2.005, 3.361, -8.222], [-0.018, 4.411, -7.544], [1.937, 1.119, -7.494], [3.908, 4.485, -7.442], [5.738, 1.104, -7.399], [1.923, 1.11, -5.104], [0.0, 4.442, -5.104], [5.77, 1.11, -5.104], [3.846, 4.442, -5.104], [3.846, 2.221, -4.318], [1.923, 5.552, -4.318], [0.0, 2.221, -4.318], [-1.923, 5.552, -4.318], [3.846, 2.221, -1.963], [1.923, 5.552, -1.963], [0.0, 2.221, -1.963], [-1.923, 5.552, -1.963], [-1.923, 3.331, -1.178], [-3.846, 6.662, -1.178], [1.923, 3.331, -1.178], [0.0, 6.662, -1.178], [-1.923, 3.331, 1.178], [-3.846, 6.662, 1.178], [1.923, 3.331, 1.178], [0.0, 6.662, 1.178], [0.0, 4.442, 1.963], [1.923, 1.11, 1.963], [3.846, 4.442, 1.963], [5.77, 1.11, 1.963], [0.0, 4.442, 4.318], [1.923, 1.11, 4.318], [3.846, 4.442, 4.318], [5.77, 1.11, 4.318], [1.923, 5.552, 5.104], [3.846, 2.221, 5.104], [-1.923, 5.552, 5.104], [0.0, 2.221, 5.104], [1.961, 5.499, 7.434], [-1.81, 5.491, 7.379], [0.055, 2.128, 7.476], [3.85, 2.189, 7.525], [1.918, 3.331, 8.304], [-1.861, 3.29, 8.137], [0.048, 6.626, 8.36], [-3.837, 6.59, 8.469], [1.847, 5.588, 9.929], [-1.899, 5.591, 9.726], [6.433, 1.064, 10.426], [-1.853, 3.317, 10.517], [1.485, 3.249, 10.701], [0.009, 6.694, 11.006], [1.188, 0.938, 10.714], [3.88, 4.559, 11.143], [-0.368, 4.444, 12.048], [3.282, 2.169, 12.18], [3.323, 6.628, 12.352], [5.86, 2.158, 12.878], [-1.833, 6.593, 12.949], [2.004, 4.448, 13.024], [0.748, 2.161, 13.904], [0.726, 6.684, 13.894], [4.605, 4.354, 13.78], [3.287, 2.268, 14.908], [-0.611, 4.381, 14.734], [3.313, 6.537, 14.983], [5.879, 2.209, 15.53], [1.841, 4.413, 15.695], [-1.804, 6.579, 15.547], [0.55, 6.704, 16.643], [0.553, 2.122, 16.639], [4.375, 4.398, 16.693], [-0.574, 4.414, 17.431], [2.841, 6.853, 17.655], [2.849, 1.961, 17.631], [5.373, 2.443, 18.381], [1.959, 4.414, 18.441], [-2.313, 6.387, 18.376], [0.361, 6.617, 19.454], [0.36, 2.22, 19.434], [4.179, 4.428, 19.845]]}, "structure_relaxed_in_r2scan": {"lattice_angstrom": [[7.693, 0.0, 0.0], [-3.846, 6.662, 0.0], [-1.003, -1.757, 35.529]], "species": ["Ta", "Ta", "Ta", "Ru", "Ru", "Ru", "Ta", "Ta", "Ta", "Ru", "Ru", "Ru", "Si", "Si", "Si", "Si", "Ru", "Si", "Si", "Si", "Si", "Si", "Si", "Si", "Si", "Si", "Si", "Si", "Si", "Si", "Si", "Si", "Si", "Si", "Si", "Si", "Si", "Si", "Si", "Si", "Si", "Si", "Si", "Si", "Si", "Si", "Si", "Si", "Si", "Si", "Si", "Si", "Si", "Si", "Si", "Si", "Si", "Si", "Si", "Si", "Si", "Si", "Si", "Si", "Si", "Si", "Si", "Si", "Ru", "Ru", "Si", "Si", "Si", "Si", "Si", "Si", "Ru", "Ru", "Ru", "Ta", "Ta", "Ta", "Ru", "Ru", "Ru", "Ta", "Ta", "Ta", "Ru", "Ru", "Ru", "Ta", "Ta", "Ta", "Ru", "Ru", "Ru", "Ta", "Ta", "Ta", "Ru", "Ru", "Ru"], "cartesian_positions_angstrom": [[-0.22, 6.186, -15.487], [3.695, 3.904, -15.228], [-0.181, 1.727, -15.246], [2.383, 1.697, -14.393], [-1.432, 3.968, -14.451], [2.345, 6.163, -14.346], [1.072, 3.954, -13.421], [4.927, 1.776, -13.31], [-2.773, 6.118, -13.191], [-0.138, 6.241, -12.726], [-0.237, 1.815, -12.614], [3.447, 3.91, -12.553], [-1.18, 4.167, -12.008], [2.147, 1.532, -11.924], [2.227, 5.975, -11.873], [4.705, 5.168, -10.732], [5.29, 2.795, -10.631], [4.171, 0.652, -10.57], [6.814, 0.968, -10.379], [2.973, 2.969, -10.31], [-0.001, 0.06, -8.33], [5.747, 3.269, -8.328], [0.01, 6.631, -8.292], [1.991, 3.367, -8.216], [-0.03, 4.4, -7.534], [1.947, 1.124, -7.488], [3.907, 4.479, -7.446], [5.743, 1.105, -7.405], [1.923, 1.11, -5.104], [0.0, 4.442, -5.104], [5.77, 1.11, -5.104], [3.846, 4.442, -5.104], [3.846, 2.221, -4.318], [1.923, 5.552, -4.318], [0.0, 2.221, -4.318], [-1.923, 5.552, -4.318], [3.846, 2.221, -1.963], [1.923, 5.552, -1.963], [0.0, 2.221, -1.963], [-1.923, 5.552, -1.963], [-1.923, 3.331, -1.178], [-3.846, 6.662, -1.178], [1.923, 3.331, -1.178], [0.0, 6.662, -1.178], [-1.923, 3.331, 1.178], [-3.846, 6.662, 1.178], [1.923, 3.331, 1.178], [0.0, 6.662, 1.178], [0.0, 4.442, 1.963], [1.923, 1.11, 1.963], [3.846, 4.442, 1.963], [5.77, 1.11, 1.963], [0.0, 4.442, 4.318], [1.923, 1.11, 4.318], [3.846, 4.442, 4.318], [5.77, 1.11, 4.318], [1.923, 5.552, 5.104], [3.846, 2.221, 5.104], [-1.923, 5.552, 5.104], [0.0, 2.221, 5.104], [2.003, 5.462, 7.438], [-1.696, 5.423, 7.368], [0.079, 2.078, 7.463], [3.875, 2.163, 7.527], [1.934, 3.297, 8.309], [-1.822, 3.254, 8.118], [0.086, 6.592, 8.367], [-3.824, 6.563, 8.512], [1.874, 5.603, 9.933], [-1.912, 5.608, 9.676], [6.471, 1.084, 10.407], [-1.759, 3.359, 10.509], [1.517, 3.289, 10.736], [0.04, 6.7, 10.995], [1.259, 0.968, 10.716], [3.912, 4.516, 11.148], [-0.286, 4.501, 11.999], [3.315, 2.146, 12.119], [3.381, 6.651, 12.316], [5.9, 2.118, 12.879], [-1.794, 6.633, 12.989], [2.08, 4.437, 13.166], [0.744, 2.174, 13.915], [0.754, 6.658, 13.898], [4.734, 4.353, 13.683], [3.304, 2.349, 14.922], [-0.626, 4.38, 14.725], [3.303, 6.439, 14.992], [5.855, 2.175, 15.515], [1.691, 4.391, 15.822], [-1.825, 6.626, 15.542], [0.47, 6.762, 16.596], [0.442, 2.038, 16.603], [4.305, 4.396, 16.612], [-0.772, 4.408, 17.394], [2.729, 6.628, 17.71], [2.743, 2.15, 17.697], [5.292, 2.361, 18.248], [1.536, 4.383, 18.448], [-2.409, 6.459, 18.275], [0.148, 6.638, 19.431], [0.143, 2.167, 19.407], [3.865, 4.409, 19.568]]}}], "notes_on_the_results": {"notes": ["the chemical potentials given are in the middle of the range that the two crystals allow; the search could add or remove atoms at those, as if from a reservoir, and the interface energy includes what that gained; had the two crystals been their only source, with pure elements left over, the same cells would give about 0.2 J/m², or less if those elements reacted in turn", "at hole barriers under 0.25 eV the Fermi level is inside r²SCAN's own valence band, whose holes may hold the barrier up", "in 3 of its 4 cells the two crystals have mixed, so the interface isn't abrupt: the barrier there is that of the mixed layer found, and not of the contact's own crystal and face, and the interface energy includes the heat of that reaction, as far as this thin cell and short search let it go", "the learned potential has this contact's own cell up to 4% from r²SCAN's, so its choice of cells, and the strain energy that the interface energy rests on, are less sure"]}, "run_times": ["structure search with the learned potential PET-MAD, 5 runs (81 to 192 atoms): 504 to 897 s each on 16 vCPUs (AMD EPYC).", "r²SCAN relaxation in our DFT code, 4 runs (81 to 131 atoms): 132 to 296 s each on 16 vCPUs (AMD EPYC, Intel Xeon).", "r²SCAN single point in our DFT code (110 atoms): 278 s on 16 vCPUs (AMD EPYC).", "r²SCAN single point in our DFT code, 3 runs (81 to 131 atoms): 61 to 120 s each on 16 vCPUs (AMD EPYC, Intel Xeon)."]}